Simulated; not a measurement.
{"formula": "NaSr2AmTi4O12", "space_group": "P-42m", "property": "relaxed structure and formation energy", "method": {"name": "r²SCAN", "program": "dft", "known_error": "On compounds of Pa to Cm in our tests, with or without rVV10, it missed over 50 measured formation enthalpies by 0.07 to 0.08 eV per atom and 147 volumes by 2.2% on average."}, "notes": ["DFT took every step of the relaxation. No distortion of lower symmetry was looked for, except any that an order of spins or orbitals brings, so the crystal may be unstable against one.", "In our tests the cohesive energies of 22 transition metals missed by 0.4 eV per atom on average, and a compound carries its elements' errors in proportion.", "In our tests the cohesive energies of Th to Cm missed by up to 1 eV per atom.", "The density takes Am's mass number as 243.", "A label such as Sr1 counts that element's sites, in the structure's order.", "A partly filled 5f shell has several states in r²SCAN, and a calculation can end in one that is up to 0.1 eV per atom above the lowest, with another gap and another ranking of the magnetic orders. In our tests against measurement, r²SCAN bound trivalent americium too weakly, by about 0.8 eV for each Am atom, and tetravalent by 0.4. So it can make americium divalent where it really isn't.", "The moments on americium are the spins alone, without the orbital moment. In trivalent americium, the usual kind, the orbital moment cancels the spin, so americium may really have no moment.", "Americium has no stable isotope, so this crystal is radioactive.", "r²SCAN can choose the wrong magnetic order, or give one to a crystal that really has none."], "caution": "Some of these results are doubtful; see the notes after them.", "values": {"formation_energy_eV_per_atom": -3.291, "cohesive_energy_eV_per_atom": 6.28, "band_gap_eV": 0.43, "gap_is_direct": false, "least_direct_gap_eV": 0.63, "density_g_per_cm3": 5.89, "volume_Å3_per_atom": 11.63, "magnetic_order": "ferromagnetic", "kind_of_order_is_decided_in_this_method": false, "net_moment_μB_per_formula_unit": 6.0, "dimensions_of_bonding": 3, "is_polar": false, "nearest_neighbours_Å": {"Ti–O": 1.93, "Am–O": 2.46, "Na–O": 2.57, "Sr–O": 2.57}, "neighbours": {"Na": "12 O (4 at 2.57, 4 at 2.72 and 4 at 2.96 Å) [NaO₁₂ cuboctahedron]", "Sr1": "12 O (4 at 2.57, 4 at 2.72 and 4 at 2.94 Å) [SrO₁₂ cuboctahedron]", "Sr2": "12 O (4 at 2.58, 4 at 2.72 and 4 at 3.05 Å) [SrO₁₂ cuboctahedron]", "Am": "12 O (4 at 2.46, 4 at 2.72 and 4 at 2.93 Å) [AmO₁₂ cuboctahedron]", "Ti": "6 O at 1.93 to 1.99 Å [TiO₆ octahedron]", "O1": "2 Ti at 1.93 Å (180° apart), 2 Na at 2.72 Å and 2 Am at 2.72 Å", "O2": "2 Ti at 1.99 Å (180° apart) and 4 Sr at 2.72 Å", "O3": "2 Ti at 1.94 Å (164° apart), 1 Na at 2.57 Å, 2 Sr at 2.58 and 2.94 Å and 1 Am at 2.93 Å", "O4": "2 Ti at 1.96 Å (159° apart), 1 Am at 2.46 Å, 2 Sr at 2.57 and 3.05 Å and 1 Na at 2.96 Å"}, "shortest_distances_of_other_pairs_Å": {"Na–Ti": 3.34, "Am–Ti": 3.34, "Sr–Ti": 3.37, "Na–Am": 3.85, "Sr–Sr": 3.85, "Ti–Ti": 3.85, "Na–Sr": 3.92, "Sr–Am": 3.92}}, "structure": {"cell": {"a": 5.447, "c": 7.842}, "sites": [["Na", "1a", 0, 0, 0], ["Sr", "1b", 0.5, 0.5, 0.5], ["Sr", "1c", 0, 0, 0.5], ["Am", "1d", 0.5, 0.5, 0], ["Ti", "4m", 0, 0.5, 0.2465], ["O", "2e", 0.5, 0, 0], ["O", "2f", 0.5, 0, 0.5], ["O", "4n", 0.216, 0.216, 0.2491], ["O", "4n", 0.2953, 0.2953, 0.759]], "relaxed_in": "r²SCAN", "before_relaxation": {"source": "a guess, made by putting other elements into another crystal's structure, with its cell estimated from like compounds, by learned potentials and a fit to DFT's volumes", "space_group": "P-42m", "cell": {"a": 5.467, "c": 7.8}, "sites": [["Na", "1a", 0, 0, 0], ["Sr", "1b", 0.5, 0.5, 0.5], ["Sr", "1c", 0, 0, 0.5], ["Am", "1d", 0.5, 0.5, 0], ["Ti", "4m", 0, 0.5, 0.2462], ["O", "2e", 0.5, 0, 0], ["O", "2f", 0.5, 0, 0.5], ["O", "4n", 0.2212, 0.2212, 0.2489], ["O", "4n", 0.2905, 0.2905, 0.7607]]}}, "notes_on_the_results": {"notes": ["Through its 12 O, Na shares faces with 2 Sr, 4 Am and 8 Ti, and corners with 4 Na and 8 Sr. Through its 12 O, Sr1 shares faces with 4 Sr, 2 Am and 8 Ti, and corners with 8 Na and 4 Sr. Through its 12 O, Sr2 shares faces with 2 Na, 4 Sr and 8 Ti, and corners with 4 Sr and 8 Am. Through its 12 O, Am shares faces with 4 Na, 2 Sr and 8 Ti, and corners with 8 Sr and 4 Am. Through its 6 O, Ti shares faces with 2 Na, 4 Sr and 2 Am, and corners with 6 Ti (Ti–O–Ti 159 to 180°).", "The formation energy is relative to bcc Na, fcc Sr (ferromagnetic in r²SCAN, unlike the real metal; the moments lower that metal by about 8 meV per Sr atom), distorted double hcp Am (antiferromagnetic in r²SCAN, unlike the real metal), ω-Ti (lower in r²SCAN than its usual form) and O₂ molecules.", "No energy above the hull was calculated in this method.", "The magnetic order is undecided, since the lowest states are too close to rank with confidence.", "An order of the f orbitals strains the crystal by up to 0.3% and shifts atoms by up to 0.04 Å, which is averaged out in the structure that is given. Before that averaging, Am has 12 O at 2.45 to 3.00 Å.", "The band gap is indirect, from Γ to A. Both edges of the gap belong to the majority spin. The least direct gap within one spin lies at A. r²SCAN puts the filled 5f levels of americium too high and the empty ones too low, so the real gap may be much wider than r²SCAN's, as it was by 1.5 to 2 eV in our tests of three dioxides.", "The f electrons can settle in several states here, and a plain start needn't reach the lowest. So after a first relaxation and search of the magnetic orders, the DFT code searched for it, on coarse settings and with no symmetry imposed. The r²SCAN structure and order were then found again, starting from that search's orbitals, which may have less symmetry than the structure that is given. A lower state may still exist, as in a larger cell. Each search of the orbitals was also tried with a negligible U, of 10⁻⁶ eV, which can change where it ends. The crystal isn't compared with competing phases, since their orbitals weren't searched in that way. The ground state wasn't run with spin–orbit coupling, since such a run can't be started from chosen orbitals here."]}, "run_times": {"relaxation_and_ground_state": ["r²SCAN single point, 23 runs (spin-polarised): from 26 s (20 atoms, 36 k-points) to 29 min (80 atoms, 18 k-points, light settings) on 4 vCPUs (Intel Xeon), summing to 92 min.", "r²SCAN single point, 15 runs (spin-polarised): from 21 s (40 atoms, 50 k-points, light settings) to 3.4 min (40 atoms, 5×5×5 k-mesh) on 16 vCPUs, summing to 19 min.", "r²SCAN single point (20 atoms, 96 k-points, spin-polarised): 1.7 min on 8 vCPUs (Intel Xeon).", "r²SCAN relaxation, 7 runs (spin-polarised): from 94 s (40 atoms, 48 k-points, 4 steps) to 11 min (40 atoms, 96 k-points, 2 steps) on 16 vCPUs (Intel Xeon), summing to 29 min.", "r²SCAN relaxation (40 atoms, 5×5×5 k-mesh, spin-polarised, 2 steps): 3.5 min on 32 vCPUs (Intel Xeon).", "r²SCAN relaxation, 3 runs (20 atoms, spin-polarised): from 4.2 min (192 k-points, 2 steps) to 38 min (96 k-points, 19 steps) on 4 vCPUs (Intel Xeon), summing to 53 min.", "r²SCAN search for the lowest filling of the orbitals, 2 runs (20 atoms, 18 k-points, spin-polarised, light settings): 25 to 41 s each on 8 vCPUs (Intel Xeon).", "r²SCAN search for the lowest filling of the orbitals, 4 runs (spin-polarised, light settings): from 45 s (20 atoms, 16 k-points) to 2.9 min (40 atoms, 9 k-points) on 4 vCPUs (Intel Xeon), summing to 7.3 min.", "r²SCAN single point with band energies, 2 runs (20 atoms, 192 k-points, spin-polarised): 3.3 min (bands at 16 k-points) and 5.3 min (bands at 109 k-points) on 4 vCPUs (Intel Xeon).", "Together these used 26 vCPU-hours."]}}